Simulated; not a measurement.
{"formula": "SrTiGe2O7", "space_group": "C2", "property": "Seebeck coefficient against doping and temperature", "of": {"carriers": "holes"}, "method": {"name": "Boltzmann equation at a constant relaxation time, on HSE06's bands with spin–orbit coupling, as our own script fitted them to its levels and r²SCAN's", "program": "The DFT code and BoltzTraP2 26.3.1", "known_error": "In our only tests with gaps over 1 eV in r²SCAN, on three oxides and TiCoSb, whose gaps reach 2.2 eV, it fell short of all 14 measured coefficients, typically by a third."}, "notes": ["BoltzTraP2 interpolated the bands from 138 k-points that symmetry leaves distinct, and misses further points near the edges by about 1 meV.", "Each mass is that of one parabolic band with as many holes and the same conductivity or Seebeck coefficient.", "The values without an axis are for grains of all orientations side by side. In so low a symmetry the axes are the conductivity's principal ones, which are found anew at each doping and temperature.", "While one sign of carrier conducts, the coefficient depends on how the relaxation time changes with energy, and not on its length. The second set of values has scattering in proportion to the density of states, which in doped crystals missed measurements by more, nearly always falling short, and sometimes had the wrong sign.", "Doping only moves the Fermi level in the static crystal's bands, which is crude at 10²¹ per cm³. Phonon drag and polarons are left out, and whether the crystal can be so doped or so heated isn't calculated.", "The remaining notes are on the crystal's structure and ground state.", "In a wide-gap oxide of Ti, V, Nb, Ta, Mo or W, the gap in r²SCAN is typically 0 to 15% below the measured edge of absorption, by our tests."], "caution": "Some of these results are doubtful; see the notes after them.", "values": {"net_doping_per_cm3": [1e+18, 1e+19, 1e+20, 1e+21], "seebeck_coefficient_microvolt_per_K": {"300 K": [653, 456, 263, 114], "600 K": [769, 571, 374, 190], "900 K": [826, 628, 430, 236]}, "seebeck_coefficient_with_scattering_by_density_of_states_microvolt_per_K": {"300 K": [582, 384, 192, 25], "600 K": [686, 488, 291, 104], "900 K": [751, 553, 355, 163]}, "seebeck_coefficient_by_axis_microvolt_per_K": {"best conducting": {"300 K": [637, 439, 246, 91], "600 K": [744, 546, 350, 170], "900 K": [806, 608, 411, 222]}, "second": {"300 K": [685, 487, 295, 141], "600 K": [797, 598, 401, 206], "900 K": [836, 638, 440, 239]}, "third": {"300 K": [686, 489, 297, 150], "600 K": [807, 609, 412, 224], "900 K": [860, 662, 464, 270]}}, "conductivity_over_relaxation_time_1e18_per_ohm_m_s": {"300 K": [0.0097, 0.097, 0.93, 7.0], "600 K": [0.0055, 0.055, 0.54, 4.6], "900 K": [0.0036, 0.036, 0.36, 3.2]}, "conductivity_over_relaxation_time_by_axis_1e18_per_ohm_m_s": {"best conducting": {"300 K": [0.019, 0.19, 1.8, 12], "600 K": [0.0091, 0.091, 0.89, 7.1], "900 K": [0.0054, 0.054, 0.53, 4.7]}, "second": {"300 K": [0.0065, 0.065, 0.65, 5.9], "600 K": [0.0048, 0.048, 0.48, 4.3], "900 K": [0.0035, 0.035, 0.34, 3.2]}, "third": {"300 K": [0.0033, 0.033, 0.33, 3.0], "600 K": [0.0025, 0.025, 0.25, 2.3], "900 K": [0.002, 0.02, 0.19, 1.9]}}, "fermi_level_below_the_valence_band_top_eV": {"300 K": [-0.13, -0.07, -0.01, 0.08], "600 K": [-0.34, -0.23, -0.11, 0.02], "900 K": [-0.59, -0.41, -0.23, -0.04]}, "conductivity_mass_in_electron_masses": {"300 K": [2.9, 2.9, 3.0, 4.0], "600 K": [5.1, 5.1, 5.2, 6.1], "900 K": [7.8, 7.8, 7.9, 8.7]}, "seebeck_mass_in_electron_masses": {"300 K": [3.5, 3.5, 3.5, 4.2], "600 K": [4.2, 4.2, 4.3, 4.4], "900 K": [4.4, 4.4, 4.4, 4.4]}, "highest_power_factor_over_relaxation_time_1e10_W_per_m_K2_s": {"300 K": 9.1, "600 K": 17, "900 K": 18}, "doping_at_that_power_factor_per_cm3": {"300 K": 8e+20, "600 K": 1e+21, "900 K": 1e+21}, "seebeck_coefficient_at_that_power_factor_microvolt_per_K": {"300 K": 124, "600 K": 190, "900 K": 236}, "gap_of_these_bands_eV": 4.81}, "structure": {"cell": {"a": 7.033, "b": 8.495, "c": 4.776, "beta": 98.83}, "sites": [["Sr", "2a", 0, 0, 0], ["Ti", "2a", 0, 0.5842, 0], ["Ge", "4c", 0.2214, 0.2637, 0.4328], ["O", "2b", 0, 0.1758, 0.5], ["O", "4c", 0.1222, 0.7705, 0.2539], ["O", "4c", 0.166, 0.4348, 0.2293], ["O", "4c", 0.2027, 0.6168, 0.7837]], "relaxed_in": "r²SCAN", "starting_structure": "a calculated one from the Alexandria database"}, "ground_state": {"method": "r²SCAN", "program": "dft", "energy_above_hull_meV_per_atom": 56, "magnetic_order": "none"}, "notes_on_the_results": {"notes": ["The bands are r²SCAN's, corrected by a fit to HSE06's own levels at 58 k-points. Near the edges the fit misses a point that is left out of it by about 5 meV, on average.", "The bands have a gap of 4.81 eV, against a gap of 3.48 eV in r²SCAN with spin–orbit coupling.", "Within 0.3 eV of their top, the valence bands have maxima at Γ (one valley), at the zone-boundary point k = (0, 1, 0.5) (one valley, in one spin–orbit branch, 0.13 eV lower), at a point near k = (0.14, 0.86, 0.32) (2 valleys, 0.21 eV lower) and at Γ (one valley, 0.24 eV lower). Here k is in the reciprocal axes of the conventional cell. Valleys with a barrier of under 15 meV between them count as one. Where the coupling parts the spins, a valley that is named for a point may lie beside it.", "The highest power factor is sought among the dopings of 10¹⁷ to 10²¹ per cm³ that give the coefficient the carriers' own sign, and leave the Fermi level within 0.5 eV of the gap. At 600 and 900 K it is still rising at one of those limits."]}, "run_times": {"this_property": ["r²SCAN+SOC single point with band energies, 4 runs (11 atoms, 75 k-points): from 5 s (bands at 4 k-points) to 23 s (bands at 81 k-points) on 16 vCPUs, summing to 57 s.", "Gaussian-process model of a hybrid's correction to the bands, 3 runs: 1 to 3 s each on 4 vCPUs (AMD EPYC), summing to 6 s.", "HSE06+SOC single point with band energies, 2 runs (11 atoms, 24 k-points, light settings): 91 s (bands at 20 k-points) and 99 s (bands at 27 k-points) on 16 vCPUs.", "BoltzTraP2, band interpolation and Boltzmann transport (11 atoms, 22 bands, 138 irreducible k-points): 8 s on 4 vCPUs (AMD EPYC).", "BoltzTraP2, band interpolation and search for valleys (11 atoms, 22 bands, 138 irreducible k-points): 2 s on 4 vCPUs (AMD EPYC).", "Together these used 67 vCPU-minutes."]}}